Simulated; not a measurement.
{"formula": "Mn2TiO4", "space_group": "P4_322", "property": "surface energy and band edges", "of": {"face": "(1 1 0)", "termination": "half a plane of Mn, with O at 0.94 Å beneath it as cut"}, "method": {"name": "r²SCAN+U (U = 1.7 eV on Mn and 1.4 eV on Ti) on a slab, with HSE06 for the band edges that are marked so", "program": "dft", "known_error": "Magnets with a gap are untested, and on ten faces of other crystals ionisation energies were on average 0.8 eV too low in r²SCAN and 0.4 eV off in HSE06, and up to 1.7 and 1.1 too low. No slab in those tests had a U."}, "notes": ["The slab was started in the crystal's magnetic order, and no other was tried at the face.", "The moments are sizes, for each element's outermost atoms, however deep those lie. Each is within a sphere whose radius is about 0.4 of its atom's shortest bond, so a change in that bond at the face changes the value by that alone.", "The cut leaves half of one plane on each side, and a face that ends in a whole plane can have very different values.", "The cut breaks 10.7 Mn–O (2.06 to 2.15 Å) and 5.3 Ti–O (2.06 Å) bonds per nm², for the two new faces together.", "With a U, the d or f electrons at a face may have several states, and no other was sought.", "The slab is bare and stoichiometric. A learned potential (PET-OMat) chose its cut and starting positions, from which r²SCAN+U relaxed it, with its middle held. A reconstruction may have been missed.", "The remaining notes are on the crystal's structure and ground state.", "In our tests on oxides of divalent Mn or Ni, the gap in r²SCAN with a U was mostly too narrow, by up to 1.8 eV.", "r²SCAN+U can choose the wrong magnetic order, or give one to a crystal that really has none."], "caution": "Some of these results are doubtful; see the notes after them.", "structure": {"cell": {"a": 6.168, "c": 8.59}, "sites": [["Mn", "4a", 0, 0.2528, 0], ["Mn", "4c", 0.2512, 0.2512, 0.625], ["Ti", "4b", 0.5, 0.245, 0], ["O", "8d", 0.0354, 0.2716, 0.2538], ["O", "8d", 0.2702, 0.4845, 0.0209]], "relaxed_in": "r²SCAN+U (U = 1.7 eV on Mn and 1.4 eV on Ti)", "starting_structure": "a calculated one from the Materials Project", "slab": {"atoms": 140, "thickness_A": 21.8, "surface_cell": {"a": 8.59, "b": 8.72, "gamma": 90.0}}}, "values": {"surface_energy_J_per_m2": 1.04, "ionisation_energy_eV": 4.55, "electron_affinity_eV": 2.77, "ionisation_energy_hse06_eV": 5.12, "electron_affinity_hse06_eV": 2.35, "gap_at_face_eV": 1.78, "tensile_surface_stress_averaged_over_directions_N_per_m": 0.3, "outer_atoms_move_out_from_slab_middle_A": {"Mn": -0.75}, "moment_within_spheres_of_topmost_atoms_μB": {"Mn": 3.93}, "their_moment_within_spheres_in_the_crystal_μB": {"Mn": 4.05}}, "ground_state": {"method": "r²SCAN+U", "program": "dft", "energy_above_hull_meV_per_atom": 0, "magnetic_order": "ferrimagnetic"}, "notes_on_the_results": {"notes": ["Relaxing forms new Mn–O bonds of 2.10 Å in place of severed ones.", "It moves Mn atoms by up to 1.1 Å, so the values are of a face that has rearranged, and may no longer end as it was cut."]}, "run_times": {"this_property": ["The learned potential PET-OMat, first guess at the structure, which DFT may not use (28 atoms): 10 s on 4 vCPUs (Intel Xeon).", "The learned potential PET-OMat, screening and relaxations of candidate slabs, 5 runs: from 76 s (at most 96 atoms, 1 face) to 6.3 min (at most 200 atoms, 6 faces) on 16 vCPUs (AMD EPYC), summing to 16 min.", "r²SCAN+U relaxation in a fixed cell, 4 runs (spin-polarised, cell with vacuum, 6 steps): from 48 s (56 atoms, 6 k-points) to 3.1 min (140 atoms, 4 k-points) on 16 vCPUs (AMD EPYC), summing to 7.4 min.", "r²SCAN+U single point, 14 runs (spin-polarised): from 26 s (56 atoms, 4 k-points, cell with vacuum) to 15 min (84 atoms, 81 k-points, cell with vacuum) on 16 vCPUs (AMD EPYC), summing to 51 min.", "r²SCAN+U single point, 4 runs (28 atoms, spin-polarised): from 35 s (48 k-points) to 63 s (40 k-points) on 4 vCPUs (AMD EPYC), summing to 3.3 min.", "r²SCAN+U single point (112 atoms, 54 k-points, spin-polarised, cell with vacuum): 17 min on 32 vCPUs (AMD EPYC).", "r²SCAN+U single point with band energies, 2 runs (spin-polarised, cell with vacuum): 4.6 min (84 atoms, 12 k-points, bands at 20 k-points) and 12 min (140 atoms, 9 k-points, bands at 16 k-points) on 16 vCPUs (AMD EPYC).", "r²SCAN+U single point with band energies (28 atoms, 32 k-points, bands at 1 k-point, spin-polarised): 31 s on 4 vCPUs (AMD EPYC).", "HSE06 single point with band energies (28 atoms, 32 k-points, bands at 2 k-points, spin-polarised): 2.3 min on 16 vCPUs (Intel Xeon).", "HSE06 single point, 2 runs (4 k-points, spin-polarised, cell with vacuum): 2.4 min (56 atoms) and 5.2 min (84 atoms) on 16 vCPUs (AMD EPYC).", "Together these used 36 vCPU-hours.", "These runs were for 4 cuts of its faces together."]}}